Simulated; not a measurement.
{"formula": "CaMn4O8", "space_group": "R-3m", "property": "Bader charges", "method": {"name": "r²SCAN+U (U = 1.7 eV on Mn), with Bader's analysis of the density", "program": "our DFT code", "known_error": "In our tests on over 100 crystals, our DFT code's and VASP's mean charges of an element differed by 0.01 e in the median, and by about 0.3 e at most, in perchlorates, where our DFT code's match a calculation with all the electrons."}, "notes": ["Sites are numbered by element in the order of the structure's list, and are given only where an element's atoms differ by 0.05 e or more.", "A Bader charge is not an oxidation state: in a salt it's usually smaller, and in an alloy it also counts how the atoms share the space.", "Our own script averages the atoms' charges, and gives any maximum of the density on a bond between two like atoms of a non-metal or metalloid to those atoms.", "Electrons between the atoms, as in an electride, count as an atom's unless the density has a maximum there.", "The remaining notes are on the crystal's structure and ground state.", "r²SCAN+U can choose the wrong magnetic order, or give one to a crystal that really has none."], "caution": "The crystal's structure or ground state is in some doubt; see the notes after the results.", "structure": {"cell": {"a": 5.855, "c": 16.826}, "sites": [["Ca", "3a", 0, 0, 0], ["Mn", "3b", 0, 0, 0.5], ["Mn", "9d", 0.5, 0, 0.5], ["O", "6c", 0, 0, 0.2247], ["O", "18h", 0.1518, 0.8482, 0.1064]], "relaxed_in": "r²SCAN+U (U = 1.7 eV on Mn)", "starting_structure": "a calculated one from the Alexandria database"}, "values": {"mean_charges_e": {"Ca": 1.65, "Mn": 1.86, "O": -1.14}, "charges_of_unlike_sites_e": {"Mn1": 1.58, "Mn2": 1.96, "O1": -1.04, "O2": -1.17}, "mean_basin_volumes_Å3": {"Ca": 13.3, "Mn": 7.5, "O": 14.6}}, "ground_state": {"method": "r²SCAN+U", "program": "our DFT code", "energy_above_hull_meV_per_atom": 77, "magnetic_order": "ferrimagnetic", "kind_of_order_is_decided_in_this_method": false}, "notes_on_the_results": {"notes": ["The basins leave out 4% of the cell, where the density is under 0.001 electrons per bohr³.", "The remaining notes are on the crystal's structure and ground state.", "Another structure of this formula, one from the Materials Project in space group P-1, lies 33 meV per atom below the crystal.", "The magnetic order is undecided, since the lowest states are too close to rank with confidence.", "The crystal comes out as a metal with its U, which suits insulators: a U favours moments, and an order of charges or orbitals that would open a gap can be missed."]}, "run_times": {"this_property": ["Our DFT code, r²SCAN+U single point with Bader charges (13 atoms, 784 k-points, spin-polarised): 36 s on 16 vCPUs (AMD EPYC)."]}}